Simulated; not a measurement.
{"formula": "YRhIn", "space_group": "P-62m", "property": "electron–phonon coupling and superconductivity", "method": {"name": "An attempt at harmonic phonons and their coupling to the electrons by linear response in r²SCAN, without spin–orbit coupling, and then at the isotropic Eliashberg equations, with an assumed μ* of 0.13, the conventional value (arXiv:cond-mat/9604124), which we take at the phonons' root mean square energy", "program": "dft", "known_error": "In our tests, several metals that have been made had an imaginary phonon in PBEsol, and of the 48 that didn't, three had one in r²SCAN."}, "notes": ["The DFT code relaxed the crystal again in r²SCAN, where its volume is the same. Linear response gave its harmonic phonons and their coupling to the electrons, on a mesh that stands for a supercell 12 Å wide. The electrons' smearing of 0.4 eV, with which the phonons were calculated, can hide a weak charge-density wave. For the sums over the Fermi surface, the phonons and their coupling were interpolated onto a much denser mesh.", "The remaining notes are on the crystal's structure and ground state.", "A real form can lie above another if it is made at high pressure or temperature. DFT can also misrank two forms, as r²SCAN puts rutile above anatase, and hcp Co above bcc."], "caution": "Some of these results are doubtful; see the notes after them.", "structure": {"cell": {"a": 7.484, "c": 3.921}, "sites": [["Y", "3f", 0.407, 0, 0], ["Rh", "1a", 0, 0, 0], ["Rh", "2d", "1/3", "2/3", 0.5], ["In", "3g", 0.7443, 0, 0.5]], "relaxed_in": "r²SCAN", "starting_structure": "a calculated one from the Materials Project"}, "values": {"electron_phonon_coupling_lambda": null, "superconducting_temperature_K": null}, "ground_state": {"method": "r²SCAN", "program": "dft", "energy_above_hull_meV_per_atom": 6, "magnetic_order": "none"}, "notes_on_the_results": {"notes": ["No value is given. In r²SCAN it has an imaginary harmonic phonon, of 2.0i meV at q = (0.5, 0, 0.5) in the reciprocal axes of the cell that is given. The crystal may distort, or be held by its atoms' own motion, or the functional may be wrong. A mode this small can also come from too few k-points. In that phonon, Rh has 51% of the atoms' mean square displacement and In 42%. That displacement is 53% along c and 47% in the plane of a and b. Of the mean square motion between Rh and its nearest neighbours (In and Y), 13% is along the bonds and the rest across them. The interpolated phonons have a larger imaginary one, of 3.3i meV at q = (0.36, 0.29, 0.5) in the reciprocal axes of the cell that is given, which may be a real instability or the interpolation's fault. There were 2 runs, in which the phonons' mesh, the k-points and the Fermi surface's mesh stood for supercells of the following widths. At 12, 35 and 94 Å, some phonons came out imaginary between the calculated wavevectors, and λ was 0.52. At 15, 30 and 105 Å, a calculated phonon was imaginary, at 2.0i meV. The last run that gave numbers is the one at 12, 35 and 94 Å.", "The run's numbers follow all the same. They may be far off.", "Coupling: λ = 0.52, with 0.58 states per eV per atom at r²SCAN's Fermi level. The phonons that couple have a logarithmic mean of 10.1 meV and a root mean square of 12.5 meV, so λ⟨ω²⟩ = 82 meV². That product goes inversely as the mass of the atoms that move, so it weighs light atoms most, and compares the strength of scattering only between crystals of like masses. The highest phonon is 24.8 meV.", "Phonons under 11.4 meV give half of λ. By wavevector, the 42% of the zone that couples most strongly gives half. The three lowest of the 27 branches give 33%. By the atoms that move, Y gives 0.15, Rh gives 0.19 and In gives 0.18.", "Transition: the isotropic Eliashberg equations give 0.89 K with an assumed repulsion of μ* = 0.13 at the phonons' root mean square energy, 1.5 K with 0.10 and 0.47 K with 0.16. McMillan's formula gives 1.0 K, and Allen and Dynes's 1.1 K.", "The anisotropic equations, which let the gap vary over the Fermi surface as it can in a clean crystal, and follow the density of states away from the Fermi level, give 0.97 K. At a quarter of that temperature, the middle 90% of the states at the Fermi level have gaps of 0.107 to 0.184 meV, a spread of 54% of their mean. With a transition under 1 K, that spread is unsure, and isn't among the values.", "The coupling makes the electrons 1 + λ = 1.52 times as heavy, and with that their heat capacity over the temperature is γ = 6.25 mJ/(mol K²) per formula unit. The bands alone give a plasma energy of E = 3.4 eV and a Fermi speed of v = 0.40 × 10⁶ m/s, in the mean over directions. Without defects, the London penetration depth is then ħc√(1 + λ)/E = 72 nm. Mitrović's fit gives a superconducting gap of Δ = 0.135 meV for the isotropic transition, and so a coherence length of ħv/(πΔ(1 + λ)) = 405 nm.", "With an eighth of the points on the mesh for the Fermi surface, λ comes out within 1%, and the transition within 0.1 K. The full mesh's density of states is within 3% of the converged one. These numbers are from the run at 12, 35 and 94 Å. The usual correction of the interpolated phonons, from the Fermi surface's mesh, couldn't be had, so they are interpolated plainly, which can put λ a fifth or more off.", "The remaining notes are on the crystal's structure and ground state.", "The crystal lies 6 meV per atom above another structure of this formula, one built by analogy with a form of LuRhIn, in space group Pnma."]}, "run_times": {"this_property": ["r²SCAN single point, 2 runs (9 atoms): 8 s (54 k-points) and 24 s (637 k-points) on 4 vCPUs (AMD EPYC).", "r²SCAN relaxation (9 atoms, 250 k-points, 5 steps): 28 s on 4 vCPUs (AMD EPYC).", "r²SCAN DFPT electron–phonon coupling with its ground state, Boltzmann resistivity and Eliashberg equations (9 atoms, 324 k-points, 12-point q-mesh, 6,144-point fine k- and q-mesh): 34 min on 60 vCPUs (AMD EPYC).", "r²SCAN DFPT electron–phonon coupling with its ground state, Boltzmann resistivity and Eliashberg equations, stopped early after an imaginary phonon (9 atoms, 128 k-points, 16-point q-mesh): 15 min on 60 vCPUs (AMD EPYC).", "Together these used 49 vCPU-hours."]}}